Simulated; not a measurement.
{"material": "amorphous SiO₂/largely crystalline HfO₂ with an oxide layer of 75% Lu and 25% V", "family": "dipole layers between amorphous silica and largely crystalline hafnia", "design": {"dopant": "Lu", "codopant": "V", "share": 25}, "added_cations_1e14_per_cm2": {"Lu": 5.44, "V": 1.81}, "method": "Learned potentials made this structure. NEP89 quenched the two films, and PET-MAD relaxed them, and then, with every mass set to 25 u, melted the middle of the stack at 5000 K, held it at 3200 K for 4.5 ps, cooled it to 1400 K in 9 ps and then to 100 K, and relaxed it. r²SCAN at 500 eV (PAW, Γ point, dipole correction) then relaxed it for up to 12 steps, towards 0.12 eV/Å. Atoms tagged 0 stayed where the potentials put them, and those tagged 2 moved as one body. The undoped stacks' and crystalline oxides' values were calculated beforehand in the DFT code, with the same PAW files. A threshold shift is the vacuum step of a blank, which is the same stack with a layer of HfO₂, less this stack's.", "check_against_measurements": "This method missed its check: for six elements, differences between mean shifts were 0.32 V off, where 0.25 was allowed and predicting no change gives 0.44. That supports a large change's direction, and not its size. The other quantities are unchecked. No measured shift was compared for Lu. No measured shift was compared for V.", "limits": "There is no silicon channel, gate metal or fixed charge, and the layer was put at the interface by hand. The potentials have no explicit long-range electrostatics. PET-MAD's energies favour large dipoles more than r²SCAN's do, so it probably exaggerates differences between layers. The slab's free faces can set its gap. The melt's height is fixed by an assumed volume for each oxide, which the added thickness mostly repeats.", "note": "This is one small glass. Its step scatters from glass to glass by 0.6 to 1.2 V, depending on the layer, so only the mean of many is a prediction. A state's shares are as the DFT code divides it among the atoms, and another division would give other shares.", "zero_of_the_shifts": "The blank only adds HfO₂ to HfO₂, which should shift nothing, yet its vacuum step lies 0.26 ± 0.05 V from that of the stack with no layer, for an unknown cause. So the zero of these shifts is unsure by about that much, and those from the blank were mostly more negative than the measured ones. This layer's mean shift is negative from the blank and positive from the stack with no layer, so the calculation doesn't show which way it moves a threshold.", "threshold_shift_of_all_cells_V": {"mean": -0.107, "standard_error": 0.081, "cells": 127, "mean_from_the_stack_with_no_layer": 0.166}, "r2SCAN": {"vacuum_step_hafnia_less_silica_eV": -1.265, "slab_gap_eV": 1.881, "highest_filled_state_shares": {"O": 0.93, "Si": 0.0, "Hf": 0.03, "Lu": 0.04, "V": 0.0}, "lowest_empty_state_shares": {"O": 0.27, "Si": 0.0, "Hf": 0.03, "Lu": 0.0, "V": 0.69}, "threshold_shift_V": 0.314, "largest_force_left_eV_per_angstrom": 0.098, "dopants": {"Lu": {"effective_coordination_number": 5.21, "oxygen_bond_angstrom": 2.197, "share_of_its_oxygens_on_Si": 0.21, "share_of_its_oxygens_on_Hf": 0.71}, "V": {"effective_coordination_number": 4.07, "oxygen_bond_angstrom": 1.732, "share_of_its_oxygens_on_Si": 0.11, "share_of_its_oxygens_on_Hf": 0.67}}, "Si_O_Si_bridges": 43, "oxygens_on_one_Si": 10, "O_O_bonds": 0}, "structure_from_the_learned_potentials": {"cell_angstrom": [10.5, 10.5, 29.0], "elements": "O O O O Si O O Si O O O Si O O Si O O Si O O O O O O O O O O Si O Si O Si O O Si O Si O O O O Si O Si O O Si O O Si Si Si O O Si O O O O O Si Si O Si Si O Si Si Si O O O O O O O O O O Hf Hf Hf Hf Hf O Hf O O Hf Hf O O O O O O O O Hf O O O Hf Hf O Hf O O Hf Hf O Hf O O Hf O O O O O O Hf O O Hf Hf Hf O O Hf Hf Hf O Hf O O O O O O O O O O O Lu O Lu O O V O O Lu O Lu O O O O Lu O V O Lu", "tags": "0100001010110000100011001011011001110111011010101010100011111110001101102121212122212111221212222211221212211112222121111221121121112222111112211111111111111111111111", "positions_angstrom": [[1.927, 1.31, 7.523], [7.236, 0.895, 10.962], [3.949, 4.829, 5.751], [0.362, 1.265, 5.402], [1.901, 1.433, 5.89], [4.692, 8.739, 5.267], [5.265, 7.153, 12.093], [2.369, 4.428, 5.881], [8.493, 1.542, 14.257], [0.579, 6.617, 7.325], [0.651, 10.032, 8.924], [3.165, 9.097, 13.345], [9.398, 4.539, 7.102], [5.057, 4.369, 7.952], [8.849, 8.543, 5.947], [2.846, 0.21, 5.375], [9.072, 10.134, 12.315], [0.757, 1.27, 8.639], [10.086, 7.746, 5.226], [2.122, 8.178, 5.746], [7.602, 6.158, 12.242], [7.244, 8.159, 13.844], [7.41, 8.107, 5.314], [7.438, 3.297, 8.328], [5.403, 2.567, 9.848], [5.612, 6.641, 6.561], [4.826, 8.038, 9.549], [10.37, 10.318, 14.675], [5.364, 5.053, 6.521], [8.902, 4.198, 11.147], [3.689, 1.405, 12.736], [6.166, 9.104, 7.385], [8.04, 3.655, 6.851], [2.558, 1.79, 11.704], [0.168, 5.003, 9.436], [9.811, 8.951, 8.836], [9.86, 1.13, 7.834], [7.422, 4.707, 11.551], [5.028, 1.025, 11.94], [0.698, 2.067, 9.987], [2.357, 2.89, 5.328], [8.647, 9.839, 9.568], [6.817, 7.557, 12.402], [6.804, 4.389, 6.04], [1.041, 2.319, 11.551], [1.598, 4.3, 7.337], [3.571, 9.028, 11.767], [5.981, 8.136, 6.078], [6.762, 3.614, 12.533], [1.528, 5.65, 5.127], [5.716, 1.121, 10.451], [9.491, 1.085, 6.247], [6.092, 3.808, 9.078], [8.904, 10.156, 5.796], [3.611, 9.394, 7.573], [0.962, 7.053, 5.808], [9.672, 7.834, 19.498], [7.131, 8.716, 11.319], [10.289, 7.802, 9.801], [0.128, 1.599, 12.644], [6.503, 4.888, 10.207], [8.073, 9.994, 11.04], [4.171, 7.652, 10.987], [8.875, 8.168, 7.521], [4.966, 9.235, 8.464], [0.256, 5.11, 7.84], [2.896, 6.735, 10.82], [10.366, 4.9, 11.043], [3.306, 9.262, 5.974], [9.675, 0.598, 13.496], [5.211, 0.055, 9.38], [8.444, 2.309, 6.027], [2.448, 6.578, 23.811], [0.449, 5.35, 17.977], [2.444, 1.328, 23.814], [2.587, 9.412, 16.47], [5.946, 9.018, 23.87], [9.236, 0.198, 20.176], [4.193, 1.368, 21.86], [2.084, 6.69, 15.795], [9.447, 5.207, 22.34], [4.196, 2.621, 23.444], [0.697, 7.87, 23.442], [8.076, 7.447, 15.456], [7.695, 7.871, 23.441], [6.087, 5.712, 20.221], [0.744, 6.441, 19.678], [10.159, 2.276, 17.656], [7.695, 1.371, 21.859], [0.696, 2.62, 23.442], [4.391, 10.321, 15.879], [2.447, 9.018, 23.873], [7.882, 5.69, 18.008], [0.698, 4.092, 22.054], [0.692, 1.369, 21.858], [2.446, 3.769, 23.871], [9.445, 6.575, 23.812], [7.693, 6.62, 21.857], [2.338, 5.339, 20.267], [9.359, 4.142, 18.398], [5.944, 6.577, 23.812], [9.446, 3.766, 23.865], [9.842, 6.782, 14.998], [2.448, 10.457, 22.345], [6.545, 2.174, 13.878], [5.946, 1.328, 23.814], [5.946, 5.207, 22.341], [5.784, 2.633, 19.765], [9.405, 5.4, 20.176], [7.799, 6.688, 19.768], [4.093, 1.626, 19.749], [7.696, 9.343, 22.054], [5.946, 10.457, 22.344], [9.447, 9.015, 23.865], [5.947, 3.769, 23.868], [7.597, 1.729, 19.68], [4.194, 6.618, 21.855], [4.172, 8.564, 14.502], [4.365, 4.545, 15.661], [2.552, 0.088, 20.207], [4.863, 5.811, 17.727], [4.196, 4.091, 22.054], [4.196, 7.869, 23.442], [5.563, 8.969, 16.885], [0.637, 10.146, 18.296], [7.696, 2.621, 23.442], [8.581, 2.12, 16.432], [6.364, 4.687, 16.966], [4.196, 9.341, 22.055], [3.672, 1.838, 16.166], [2.502, 9.491, 18.498], [9.206, 9.528, 18.488], [9.448, 10.456, 22.342], [0.7, 9.343, 22.055], [2.446, 5.206, 22.342], [7.696, 4.093, 22.053], [6.045, 0.066, 20.038], [6.556, 6.151, 15.671], [2.514, 2.576, 19.29], [7.248, 8.5, 18.921], [9.199, 4.047, 16.203], [9.446, 1.324, 23.814], [0.695, 6.618, 21.857], [4.304, 0.237, 18.114], [7.906, 0.613, 17.872], [1.832, 3.594, 15.057], [1.14, 7.718, 11.337], [7.547, 3.137, 17.979], [0.547, 5.202, 15.79], [1.667, 8.514, 13.413], [2.188, 7.603, 18.915], [5.722, 9.392, 18.682], [0.964, 3.888, 11.716], [9.093, 8.72, 16.622], [4.159, 6.809, 15.897], [4.217, 2.656, 13.65], [0.624, 1.576, 19.609], [5.776, 0.544, 14.693], [3.188, 0.225, 13.748], [0.028, 6.176, 11.962], [6.708, 3.063, 15.6], [0.764, 8.528, 15.426], [4.561, 8.431, 19.346], [3.436, 3.197, 15.218], [9.29, 2.832, 19.955], [4.099, 6.285, 19.643]]}, "structure_after_r2SCAN": {"cell_angstrom": [10.5, 10.5, 29.0], "elements": "O O O O Si O O Si O O O Si O O Si O O Si O O O O O O O O O O Si O Si O Si O O Si O Si O O O O Si O Si O O Si O O Si Si Si O O Si O O O O O Si Si O Si Si O Si Si Si O O O O O O O O O O Hf Hf Hf Hf Hf O Hf O O Hf Hf O O O O O O O O Hf O O O Hf Hf O Hf O O Hf Hf O Hf O O Hf O O O O O O Hf O O Hf Hf Hf O O Hf Hf Hf O Hf O O O O O O O O O O O Lu O Lu O O V O O Lu O Lu O O O O Lu O V O Lu", "tags": "0100001010110000100011001011011001110111011010101010100011111110001101102121212122212111221212222211221212211112222121111221121121112222111112211111111111111111111111", "positions_angstrom": [[1.927, 1.31, 7.523], [7.175, 0.886, 11.03], [3.949, 4.829, 5.751], [0.362, 1.265, 5.402], [1.901, 1.433, 5.89], [4.692, 8.739, 5.267], [5.172, 7.161, 12.022], [2.369, 4.428, 5.881], [8.307, 1.498, 14.081], [0.579, 6.617, 7.325], [0.615, 10.03, 8.983], [2.996, 9.124, 13.219], [9.398, 4.539, 7.102], [5.057, 4.369, 7.952], [8.849, 8.543, 5.947], [2.846, 0.21, 5.375], [9.067, 10.088, 12.222], [0.757, 1.27, 8.639], [10.086, 7.746, 5.226], [2.122, 8.178, 5.746], [7.527, 6.179, 12.246], [7.087, 8.214, 13.77], [7.41, 8.107, 5.314], [7.438, 3.297, 8.328], [5.412, 2.586, 9.838], [5.612, 6.641, 6.561], [4.81, 8.024, 9.512], [10.249, 10.395, 14.617], [5.364, 5.053, 6.521], [8.896, 4.253, 11.169], [3.543, 1.413, 12.61], [6.166, 9.104, 7.385], [8.04, 3.655, 6.851], [2.432, 1.724, 11.536], [0.166, 5.042, 9.436], [9.723, 8.986, 8.826], [9.86, 1.13, 7.834], [7.395, 4.738, 11.521], [4.931, 1.041, 11.889], [0.576, 2.147, 9.922], [2.357, 2.89, 5.328], [8.56, 9.931, 9.486], [6.719, 7.573, 12.331], [6.804, 4.389, 6.04], [0.943, 2.352, 11.483], [1.598, 4.3, 7.337], [3.448, 9.027, 11.654], [5.981, 8.136, 6.078], [6.692, 3.616, 12.429], [1.528, 5.65, 5.127], [5.688, 1.135, 10.429], [9.491, 1.085, 6.247], [6.099, 3.827, 9.068], [8.904, 10.156, 5.796], [3.611, 9.394, 7.573], [0.962, 7.053, 5.808], [9.309, 7.823, 19.312], [7.09, 8.693, 11.224], [10.078, 7.818, 9.814], [0.015, 1.643, 12.57], [6.514, 4.941, 10.156], [8.024, 9.982, 10.984], [4.086, 7.639, 10.91], [8.875, 8.168, 7.521], [4.966, 9.235, 8.464], [0.256, 5.11, 7.84], [2.811, 6.736, 10.702], [10.362, 4.948, 11.039], [3.306, 9.262, 5.974], [9.566, 0.617, 13.398], [5.204, 0.06, 9.367], [8.444, 2.309, 6.027], [2.076, 6.568, 23.597], [0.126, 5.369, 17.771], [2.072, 1.319, 23.6], [2.314, 9.417, 16.279], [5.574, 9.008, 23.655], [8.878, 0.188, 19.97], [3.821, 1.358, 21.645], [1.841, 6.678, 15.618], [9.075, 5.197, 22.125], [3.825, 2.612, 23.229], [0.326, 7.86, 23.227], [7.865, 7.342, 15.327], [7.323, 7.861, 23.227], [5.737, 5.686, 20.011], [0.39, 6.448, 19.474], [9.877, 2.305, 17.456], [7.324, 1.361, 21.644], [0.325, 2.61, 23.228], [4.14, 10.341, 15.74], [2.075, 9.009, 23.659], [7.572, 5.726, 17.76], [0.326, 4.082, 21.839], [0.32, 1.36, 21.643], [2.075, 3.76, 23.657], [9.073, 6.565, 23.597], [7.322, 6.61, 21.642], [1.967, 5.331, 20.056], [9.037, 4.152, 18.186], [5.573, 6.567, 23.597], [9.075, 3.756, 23.65], [9.639, 6.752, 14.822], [2.077, 10.447, 22.13], [6.367, 2.104, 13.668], [5.574, 1.318, 23.6], [5.574, 5.197, 22.126], [5.439, 2.629, 19.522], [9.044, 5.392, 19.961], [7.439, 6.671, 19.554], [3.755, 1.62, 19.546], [7.324, 9.334, 21.839], [5.574, 10.447, 22.13], [9.075, 9.005, 23.65], [5.575, 3.759, 23.654], [7.261, 1.732, 19.47], [3.822, 6.608, 21.64], [3.984, 8.572, 14.361], [4.125, 4.551, 15.479], [2.197, 0.086, 19.991], [4.571, 5.796, 17.537], [3.824, 4.082, 21.84], [3.824, 7.859, 23.227], [5.228, 8.91, 16.754], [0.292, 10.134, 18.091], [7.325, 2.612, 23.228], [8.311, 2.109, 16.235], [6.068, 4.659, 16.731], [3.824, 9.332, 21.84], [3.443, 1.852, 16.006], [2.157, 9.488, 18.296], [8.872, 9.509, 18.301], [9.076, 10.447, 22.128], [0.328, 9.333, 21.841], [2.075, 5.196, 22.127], [7.324, 4.083, 21.838], [5.682, 0.059, 19.849], [6.25, 6.136, 15.45], [2.18, 2.567, 19.069], [6.899, 8.505, 18.755], [8.917, 4.061, 16.0], [9.075, 1.315, 23.6], [0.324, 6.608, 21.643], [3.999, 0.215, 17.93], [7.622, 0.627, 17.657], [1.605, 3.564, 14.844], [1.072, 7.8, 11.212], [7.245, 3.14, 17.762], [0.319, 5.161, 15.603], [1.487, 8.583, 13.281], [1.82, 7.612, 18.702], [5.357, 9.354, 18.522], [0.951, 3.916, 11.701], [8.822, 8.668, 16.447], [3.922, 6.823, 15.727], [4.024, 2.691, 13.491], [0.291, 1.567, 19.383], [5.569, 0.542, 14.609], [3.023, 0.246, 13.622], [0.04, 6.231, 11.944], [6.471, 3.051, 15.362], [0.519, 8.503, 15.266], [4.195, 8.402, 19.195], [3.21, 3.2, 15.045], [8.947, 2.824, 19.744], [3.75, 6.254, 19.428]]}, "run_times": ["melt and quench of 2 cells with the learned potential PET-MAD, 64 runs (166 atoms): 2,154 to 5,784 s each on 4 vCPUs (AMD EPYC, Intel Xeon).", "r²SCAN relaxation, 128 runs (166 atoms): 105 to 1,331 s each on 16 vCPUs (AMD EPYC, Intel Xeon).", "HSE06 single point, 4 runs (166 atoms): 448 to 877 s each on 16 vCPUs (AMD EPYC, Intel Xeon)."]}